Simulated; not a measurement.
{"formula": "Na2TiF6", "space_group": "P321", "property": "surface energy and band edges", "of": {"face": "(0 1 -1 1)", "terminations": ["F, with Na at 0.85 Å beneath it as cut", "F, with Na at 0.30 Å and Na at 0.84 Å beneath it as cut"]}, "method": {"name": "r²SCAN on a slab", "program": "dft"}, "notes": ["The cut isn't flat, but goes round some atoms.", "The cut breaks 12.7 Na–F (2.21 to 2.32 Å) bonds per nm², for the two new faces together.", "The slab's two sides differ, so its energy and stress are their means, and any pair of numbers is in the order of the terminations.", "The slab is bare and stoichiometric. A learned potential (PET-OMat) chose its cut.", "The remaining notes are on the crystal's structure and ground state.", "The gap of a halide in r²SCAN is typically 25 to 35% too narrow, by our tests."], "caution": "Some of these results are doubtful; see the notes after them.", "structure": {"cell": {"a": 9.163, "c": 5.076}, "sites": [["Na", "3e", 0.3724, 0, 0], ["Na", "3f", 0.708, 0, 0.5], ["Ti", "1a", 0, 0, 0], ["Ti", "2d", "1/3", "2/3", 0.5001], ["F", "6g", 0.0837, 0.1933, 0.7898], ["F", "6g", 0.1407, 0.5904, 0.7108], ["F", "6g", 0.2252, 0.4728, 0.2897]], "relaxed_in": "r²SCAN", "starting_structure": "a calculated one from the Materials Project", "slab": {"atoms": 135, "thickness_A": 21.4, "surface_cell": {"a": 9.16, "b": 10.48, "gamma": 115.9}}}, "values": {"mean_surface_energy_J_per_m2": null, "ionisation_energy_eV": null, "electron_affinity_eV": null}, "ground_state": {"method": "r²SCAN", "program": "dft", "energy_above_hull_meV_per_atom": 0, "magnetic_order": "none"}, "notes_on_the_results": {"notes": ["As cut, the slab has an electric field inside, from a polar cut or from charge that passes between its sides, and it wasn't relaxed. Another termination of this face needn't have one. Such a field tilts a slab's levels, and makes its energy depend on its thickness. So its figures are unreliable, and none is given as a value."], "on_the_method": {"known_error": "None applies, since it gives no value."}}, "run_times": {"this_property": ["The learned potential PET-OMat, first guess at the structure, which DFT may not use (27 atoms): 8 s on 4 vCPUs (Intel Xeon).", "The learned potential PET-OMat, screening and relaxations of candidate slabs, 5 runs: from 81 s (at most 128 atoms, 1 face) to 9.3 min (at most 200 atoms, 3 faces) on 16 vCPUs (AMD EPYC), summing to 24 min.", "r²SCAN single point, 14 runs: from 11 s (54 atoms, 12 k-points, cell with vacuum) to 10 min (135 atoms, 36 k-points, cell with vacuum) on 16 vCPUs, summing to 26 min.", "r²SCAN single point, 4 runs (27 atoms): from 20 s to 41 s (both of those: 48 k-points) on 4 vCPUs (Intel Xeon), summing to 1.8 min.", "r²SCAN relaxation in a fixed cell, 4 runs (8 k-points, cell with vacuum): from 30 s (81 atoms, 7 steps) to 71 s (54 atoms, 7 steps) on 16 vCPUs, summing to 3.6 min.", "r²SCAN single point with band energies, 2 runs (cell with vacuum): 42 s (81 atoms, 12 k-points, bands at 18 k-points) and 85 s (135 atoms, 8 k-points, bands at 22 k-points) on 16 vCPUs (AMD EPYC).", "r²SCAN single point with band energies, 2 runs (27 atoms, bands at 1 k-point): 12 s (16 k-points) and 20 s (36 k-points) on 4 vCPUs (Intel Xeon).", "HSE06 single point with band energies (27 atoms, 16 k-points, bands at 2 k-points): 22 s on 16 vCPUs (AMD EPYC).", "HSE06 single point, 2 runs (cell with vacuum): 83 s (54 atoms, 6 k-points) and 2.0 min (81 atoms, 3 k-points) on 16 vCPUs (Intel Xeon).", "Together these used 16 vCPU-hours.", "These runs were for 5 cuts of its faces together."]}}